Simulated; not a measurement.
{"formula": "TiO2", "space_group": "Pbca", "property": "dielectric response", "method": {"name": "r²SCAN perturbation theory, at 0 K", "program": "dft", "known_error": "In our tests against measurements, in r²SCAN, electronic permittivities over 5, in transition metals' compounds, were typically 16% too high (12 crystals), and static ones over 40 were from 6 to 130% too high, the largest worst (8, mostly measured at room temperature)."}, "notes": ["The indices and the reflectance, at normal incidence, hold well below the gap and above the vibrations, and the polarisability is by Clausius and Mossotti's relation. A single permittivity is a mean over directions, and the single index and the reflectance follow from the mean electronic permittivity. The principal indices are listed lowest first, and the birefringence is their spread.", "Tensors have x along a and y in the plane of a and b, and a Born tensor is that of the atom at its site's listed position, with a row for each direction of the field. An element's sites are numbered in the structure's order.", "The listed frequencies are harmonic, at Γ and transverse, with each degenerate set given once. Stability away from Γ wasn't calculated.", "The remaining notes are on the crystal's structure and ground state.", "The gap in r²SCAN is typically 20 to 30% too narrow, by our tests."], "structure": {"cell": {"a": 5.136, "b": 9.188, "c": 5.453}, "sites": [["Ti", "8c", 0.1382, 0.129, 0.0945], ["O", "8c", 0.0354, 0.7303, 0.11], ["O", "8c", 0.1829, 0.5102, 0.3509]], "relaxed_in": "r²SCAN", "starting_structure": "a measured one from the Crystallography Open Database"}, "values": {"static_permittivity": 61.8, "electronic_permittivity": 6.37, "ionic_permittivity": 55.4, "refractive_index": 2.52, "principal_refractive_indices": [2.483, 2.485, 2.601], "birefringence": 0.118, "reflectance_below_the_gap": 0.187, "electronic_polarisability_Å3_per_formula_unit": 4.93, "static_permittivity_tensor": [[56.4, 0, 0], [0, 78.2, 0], [0, 0, 50.8]], "electronic_permittivity_tensor": [[6.17, 0, 0], [0, 6.77, 0], [0, 0, 6.17]], "born_charges_e": [{"site": "Ti", "mean": 6.16, "tensor": [[5.92, -0.27, 1.11], [-0.04, 6.59, 0.05], [0.81, -0.03, 5.95]]}, {"site": "O1", "mean": -3.12, "tensor": [[-3.42, 1.22, -0.06], [1.49, -3.18, 1.46], [-0.04, 1.3, -2.76]]}, {"site": "O2", "mean": -3.04, "tensor": [[-2.5, 0.03, 0.81], [0.13, -3.41, 1.8], [0.72, 1.79, -3.19]]}], "infrared_active_frequencies_cm-1": [155, 168, 191, 200, 217, 225, 241, 293, 325, 330, 351, 380, 382, 408, 411, 460, 488, 490, 525, 531, 595, 666, 833, 861], "permittivity_that_each_adds": [0.0, 1.25, 3.55, 12.5, 17.6, 1.7, 11.8, 0.13, 1.13, 0.89, 0.02, 0.14, 0.35, 1.15, 1.06, 0.21, 0.22, 0.21, 0.34, 0.72, 0.43, 0.01, 0.01, 0.01], "other_optical_frequencies_cm-1": [124, 124, 125, 154, 157, 171, 191, 214, 216, 247, 248, 248, 281, 288, 293, 296, 312, 320, 329, 329, 356, 365, 377, 382, 392, 408, 414, 447, 451, 462, 479, 486, 493, 507, 515, 527, 547, 557, 573, 614, 638, 646, 757, 807, 823], "highest_polar_longitudinal_frequency_cm-1": 872}, "measured": ["Measured on TiO2 (rutile, P42/mnm): electronic permittivity 7.3 (square of refractive index).", "Measured on TiO2 (rutile, P42/mnm): electronic permittivity 7.37 (weighted mean over directions).", "Measured on TiO2 (rutile, P42/mnm): highest zone-centre phonon 826 cm⁻¹ (B2g, highest Raman-active mode).", "Measured on TiO2 (rutile, P42/mnm): highest zone-centre phonon 826 cm⁻¹ (Raman-active B2g mode).", "Measured: refractive index 2.6 (brookite, at 589 nm, single listed value).", "Measured: refractive index 2.586 (brookite, natural mineral).", "Measured: refractive index 2.7 (brookite).", "Measured: size of the birefringence 0.117 (brookite, single crystal, at 589 nm, natural mineral, gamma minus alpha).", "Measured: size of the birefringence 0.1173 (brookite, at 589 nm, 298 K).", "Measured: static permittivity 78 (brookite).", "Measured: static permittivity 78 (brookite, mean over directions)."], "ground_state": {"method": "r²SCAN", "program": "dft", "energy_above_hull_meV_per_atom": 0, "magnetic_order": "none"}, "notes_on_the_results": {"notes": ["Of the 55.4 that the ions add to the mean permittivity, 17.6 comes from the vibration at 217 cm⁻¹ (kinetic energy 63% O and 37% Ti), 12.5 from that at 200 cm⁻¹ (59% Ti and 41% O) and 11.8 from that at 241 cm⁻¹ (66% O and 34% Ti). The lowest vibration that adds 0.1 or more is at 168 cm⁻¹ (98% O), and adds 1.25. The polar vibrations' mean frequency, weighted by what each adds and taken over inverse squares, is 223 cm⁻¹.", "The lowest optical vibration's kinetic energy is 82% Ti and 18% O, and the highest one's 81% O and 19% Ti.", "The structure's symmetry forbids piezoelectricity."]}, "run_times": {"this_property": ["r²SCAN DFPT Γ-point phonons, permittivity and Born charges with their ground state (24 atoms, 72 k-points, 192-point k-mesh for the field's response in a reduced basis): 7.7 min on 16 vCPUs (AMD EPYC)."]}}